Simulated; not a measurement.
{"formula": "Tl3OI", "space_group": "P6_3/mmc", "property": "refractive index and optical absorption", "method": {"name": "r²SCAN+rVV10 by independent particles, moved to HSE06's gap, without excitons, local fields, phonons or spin–orbit coupling", "program": "dft", "known_error": "In our tests on 54 crystals with direct gaps over 1.2 eV, it missed the refractive index measured below the gap by 3% on average, while Abbe numbers were about a quarter too high, and absorption near the edge was often only half the measured."}, "notes": ["If p, d or f levels of Tl and I form a band edge, spin–orbit coupling mixes them, which can shrink the spread between polarisations.", "The onsets share the error of HSE06's gap. In our tests on ten halides of Tl or Pb, HSE06 without spin–orbit coupling missed the measured gap by 0.3 eV on average, either way.", "In our tests on five halides of Tl or Pb, HSE06's gap with the coupling was 0.4 to 1.0 eV narrower than the measured one.", "The remaining notes are on the crystal's structure and ground state.", "The gap in r²SCAN+rVV10 is typically 20 to 30% too narrow, by our tests.", "With spin–orbit coupling a gap in r²SCAN+rVV10 is usually too narrow, so it needn't be nearer the real one than the gap without."], "caution": "Some of these results are doubtful; see the notes after them.", "structure": {"cell": {"a": 7.179, "c": 6.392}, "sites": [["Tl", "6h", 0.8401, 0.6802, 0.25], ["O", "2a", 0, 0, 0], ["I", "2c", "1/3", "2/3", 0.25]], "relaxed_in": "r²SCAN+rVV10", "starting_structure": "a calculated one, made by putting other elements into a structure from the Materials Project or the Crystallography Open Database and relaxing it with the learned potential PET-OMat"}, "values": {"refractive_index_at_long_wavelengths": 2.76, "electronic_permittivity": 7.6, "refractive_index_at_589_nm": 3.2, "refractive_index_at_589_nm_by_polarisation": {"across c": 3.29, "along c": 3.02}, "birefringence_at_long_wavelengths": 0.2, "birefringence_at_589_nm": 0.269, "abbe_number": null, "onset_of_direct_absorption_at_1_per_μm_eV": 1.86, "onset_above_band_gap_eV": 0.06, "onset_of_direct_absorption_at_10_per_μm_eV": 2.58, "direct_absorption_at_589_nm_per_μm": 3.2, "efficiency_of_an_ideal_solar_cell_0.5_μm_thick_by_direct_absorption_percent": 24.3}, "ground_state": {"method": "r²SCAN+rVV10", "program": "dft", "energy_above_hull_meV_per_atom": 0, "magnetic_order": "none"}, "notes_on_the_results": {"notes": ["Every transition is moved up by 0.29 eV, which makes the least direct gap 1.83 eV, as in HSE06. The band gap in HSE06 is 1.79 eV, and without phonons nothing is absorbed between the two.", "The transition across r²SCAN+rVV10's least direct gap, at M, is allowed: its Kane energy 2|p|²/m is 1.73 eV, as a mean over polarisations (2.6 across c and 0.00 along c).", "Some polarisation reaches 1 per μm at 1.84 eV, and at 2.26 eV all of them do, a spread of 0.42 eV. By axis, it is first reached at 1.84 eV across c and 2.26 eV along c.", "Up to 9 eV, the mean ε₂, smoothed by 0.1 eV, has peaks of 11 at 4.5 eV and 10 at 5.8 eV.", "Light of 589 nm lies above the direct gap, so the index there is the real part of a complex one, which we haven't tested and which can change fast with the wavelength. The mean index rises by 0.3365 from 656 to 486 nm, for an Abbe number of 6.5, which doesn't count, since the crystal absorbs at or near those wavelengths.", "Sunlight (AM1.5G) offers 19.9 mA/cm² above the band gap of 1.79 eV, of which a film 500 nm thick on a mirror, with no reflection at its front, absorbs 17.7. With only the radiative loss of a perfect absorber with that gap, a film's efficiency would be 24.3%.", "Spin–orbit coupling, which is left out, narrows the least direct gap by 0.24 eV, and may move the onsets by as much. The absorption at 589 nm could then be much stronger."]}, "run_times": {"this_property": ["HSE06 single point with band energies (10 atoms, 4×4×4 k-mesh, bands at 1 k-point): 17 s on 16 vCPUs (AMD EPYC).", "r²SCAN+rVV10 single point with independent-particle optics (10 atoms, 80 k-points, 113 bands, k·p interpolation between the k-points): 57 s on 4 vCPUs (AMD EPYC).", "r²SCAN+rVV10 single point with independent-particle optics (10 atoms, 80 k-points, 1 k-point for the optics, 19 empty bands): 22 s on 4 vCPUs (AMD EPYC).", "Together these used 9.8 vCPU-minutes."]}}